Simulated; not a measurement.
{"formula": "Zr2Ni3CuIn2", "space_group": "P3m1", "property": "Bader charges", "method": {"name": "r²SCAN, with Bader's analysis of the density", "program": "our DFT code", "known_error": "In our tests on over 100 crystals, our DFT code's and VASP's mean charges of an element differed by 0.01 e in the median, and by about 0.3 e at most, in perchlorates, where our DFT code's match a calculation with all the electrons."}, "notes": ["A Bader charge is not an oxidation state: in a salt it's usually smaller, and in an alloy it also counts how the atoms share the space.", "Our own script averages the atoms' charges, and gives any maximum of the density on a bond between two like atoms of a non-metal or metalloid to those atoms.", "Electrons between the atoms, as in an electride, count as an atom's unless the density has a maximum there."], "values": {"mean_charges_e": {"Zr": 1.58, "Ni": -0.86, "Cu": -0.65, "In": 0.03}, "mean_basin_volumes_Å3": {"Zr": 14.4, "Ni": 15.7, "Cu": 15.3, "In": 18.9}}, "structure": {"cell": {"a": 4.318, "c": 7.981}, "sites": [["Zr", "1a", 0, 0, 0], ["Zr", "1b", "1/3", "2/3", 0.4874], ["Ni", "1a", 0, 0, 0.3337], ["Ni", "1a", 0, 0, 0.6558], ["Ni", "1b", "1/3", "2/3", 0.1484], ["Cu", "1b", "1/3", "2/3", 0.8351], ["In", "1c", "2/3", "1/3", 0.2436], ["In", "1c", "2/3", "1/3", 0.7322]], "relaxed_in": "r²SCAN", "starting_structure": "a calculated one from the Open Quantum Materials Database"}, "ground_state": {"method": "r²SCAN", "program": "our DFT code", "energy_above_hull_meV_per_atom": 20, "magnetic_order": "none"}, "run_times": {"this_property": ["Our DFT code, r²SCAN single point with Bader charges (8 atoms, 972 k-points): 72 s on 4 vCPUs (AMD EPYC)."]}}